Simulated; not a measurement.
{"what": "the Si 2p and O 1s XPS lines at a defect", "defect": "a vacancy of N", "place": "0.4 Å into the amorphous Si₄O₅N₂ from interface 1, Si(001) under Si₄O₅N₂", "stack": "Si₄O₅N₂ on Si(001)", "series": ["XPS lines: the N vacancy in a stack of Si₄O₅N₂ on Si(001), by its depth at interface 1, Si(001) under Si₄O₅N₂"], "model": "The clean cell has 236 atoms and is 11.5 × 11.5 Å in the plane. It repeats 18 Å of Si and 11 Å of amorphous Si₄O₅N₂, with no vacuum. In the plane the Si has r²SCAN's lattice constant (a = 5.444 Å). The film is one small, fully bonded network of about 2.4 g/cm³, which stands in for the glass. The channel's atoms with one, two and three bonds to O or N number 4, 4 and 1 at interface 1, and 4, 5 and 3 at interface 2. The cell is one of 48 networks that were annealed by switching bonds under a model of springs, with six H atoms on chosen sorts of site. The learned potential PET-MAD relaxed the lowest, and r²SCAN chose among eight for a low energy, a clean gap, a small field in the channel and a usual density. The cell was aged until 47 anneals and pushes with PET-MAD proposed nothing that r²SCAN put 0.01 eV lower. r²SCAN then relaxed its atoms and its period. A real interface has many local structures, and this is only one.", "method": "XPS binding energies by ΔSCF in VASP 6.6.1, with plane waves to 420 eV and PAW potentials, in the screened hybrid HSE06, the meta-GGA r²SCAN and the GGA PBEsol, each self-consistent. A binding energy is the total energy with one core electron taken from one atom, less the ground state's, with the atoms held. The valence electrons relax about the hole. The hole is spherical and has no spin, and the other core electrons are frozen, so there are no multiplets, spin–orbit splittings, satellites or widths. The structures were relaxed beforehand in our DFT code's HSE06. The runs have the one k-point (¼, ¼, ¼). The electron leaves the cell, and the hole's periodic images are removed by this study's own solution of Komsa and Pasquarello's model, with the layers' calculated optical permittivities. That leaves a lone hole at its nearest interface, with the thick layer on each side going on for ever, and with any layer of under 8.5 Å between them as it is. No layer has free carriers. The defect has the lowest form that a search found near its site, from starts that were built by rule or proposed by learned potentials. It's named as it was built, and its bonds show what it became. Only a few of the added and near atoms have a hole. Most near ones were picked for a bond to an added atom or for the largest change of their potential in our DFT code, so they aren't typical. Each charge has the spin that a search for lower electronic states found in our DFT code, and keeps it with the hole. Of the charges that stayed at the defect, those given are up to three that HSE06 has lowest as the Fermi level crosses the gap of Si, with the one at its top, and the neutral one of a bare O vacancy. None under −4 was tried, and those over +4 only for some impurities and added protons. The defect's own images are removed by that model too, with static permittivities, and its cell is lined up with the clean stack at the far atoms. The PAW files are H, N, O and Si_GW. VASP's warning from BRMIX comes once, as a charged cell's run starts from neutral atoms' densities, and is harmless there. Where mixing didn't settle, a run went on by direct minimisation, and any error from FEXCP is that first try's.", "known_errors": "Against measurements, this study's HSE06 values (r²SCAN's at metals) were off on average by 0.32 eV (28.4%) in 55 shifts of atoms at interfaces or defects (with the right sign in 50 of the 51 of 0.3 eV or more), 0.33 eV (12.1%) in 16 shifts between layers (with the right sign in 16 of the 16 of 0.3 eV or more) and 0.42 eV (42% of a typical shift of 1 eV) in 38 lines counted from another element's or from a metal's Fermi level. Our marks are 25% with nine right signs in ten for each of the first two groups, and 0.5 eV for the third. By those, the first misses. Without GeO₂'s values, whose miss led us to change Ge's PAW file, the first group was 0.29 eV (26.6%) off, and the first misses. 49 more measured values have no calculated one. A measured peak's assignment to a bonding is itself often inferred, and some were measured on another shell, as Ga's and Ge's 3d. Of the shifts in the first two groups, Si's 36 were 0.20 eV (10.8%) off; O's 12 were 0.50 eV (32.1%) off. As a test of the frozen core, HSE06's shifts between gas molecules were set against all-electron ΔSCF in PySCF: Si 2p was, on average over 5 shifts, 0.26 eV (12%) too large; O 1s was, on average over 15 shifts, 0.02 eV (1%) off. In r²SCAN, a cell of twice the area moved six shifts in three clean stacks by up to 0.04 eV (4% of a shift of 1 eV), and a 4 × 4 mesh of k-points by up to 0.01. A shift between two layers includes this model's interface dipole. Its error can only be judged from the band offsets, which have the functional's own error too. Over this study's defects the size checks average 0.02, 0.03 and 0.07 eV at charges 0, ±1 and ±2 (about 9, 3 and 6% of the initial-state changes), though far-reaching forms have none. At ±3 and ±4, where few have one, the correction for the defect's images averages 0.4 eV (25%). No higher charge has one, so those are the least sure. ", "notes": ["With the defect in charge +1, a neighbouring O has moved into the vacant site; O187 lies 2.5 Å from its own site in the clean stack; O187 has moved onto the site of N131.", "An unpaired electron splits the lines of the atoms that it lies on, and the values are of the mean."], "conventions": "A shift is positive where the binding energy is higher, and counts from a layer's mean line in the clean stack: Si 2p from that of the Si and O 1s from that of the amorphous Si₄O₅N₂. A mean line is that of the layer's regular inner atoms, with their mean initial state and the mean screening of up to three of them. A shift's initial-state part is that of the core's Kohn–Sham level in the ground state, and its final-state part is the rest, which comes from how the hole is screened. Each binding energy is calculated as a difference from the same line in a gas, and put on an absolute scale by the measured Si 2p at 107.3 eV in SiH₄ (as given in Ozaki, arXiv:1607.05544, 2016) and O 1s at 539.9 eV in H₂O (as given in Huang, J. Chem. Theory Comput., 20, 7990, 2024). A shift uses no measured value. The valence edge of Si is its bulk's, at the layer's middle in the clean stack, in each functional's own bands, and a crystal's includes spin–orbit coupling. Its distance from this cell's last filled level is our DFT code's, with r²SCAN's for PBEsol. A measurement from the Fermi level is higher by that level's height over the edge. An IAO charge is an atom's charge in our DFT code's intrinsic atomic orbitals, in HSE06, without the hole. Atoms keep their numbers in the clean stack. A depth counts from the plane that divides two layers, which an interface's own atoms can lie on either side of. Both interfaces are Si(001) under Si₄O₅N₂. Added atoms follow the last. A change is an atom's binding energy with the defect, less its own in the clean stack. Places in Å count from the defect's centre, with z across the layers. A size check is what a cell of twice the area, relaxed again, would add to a line's initial-state part, going by the potential at that atom in our DFT code's HSE06. The values don't include it.", "mean_lines_of_the_clean_stack": [{"line": "Si 2p", "layer": "Si", "inner_atoms": 81, "of_which_a_hole_counts_in_the_mean": 1, "shift_eV": "the zero", "Si 2p binding energy from the valence edge of Si, eV": {"HSE06": 99.16, "r²SCAN": 99.3, "PBEsol": 99.62}, "standard_deviation_of_their_initial_state_shifts_in_PBEsol_eV": 0.12, "slope_of_the_layer's_initial_state_shifts_along_z_in_PBEsol_eV_per_nm": 0.03, "part of the line that is screening by the other layers, in the continuum model, eV": 0.02}, {"line": "Si 2p", "layer": "amorphous Si₄O₅N₂", "inner_atoms": 14, "of_which_a_hole_counts_in_the_mean": 3, "shift_eV": {"HSE06": 3.64, "r²SCAN": 3.76, "PBEsol": 3.39}, "Si 2p binding energy from the valence edge of Si, eV": {"HSE06": 102.8, "r²SCAN": 103.06, "PBEsol": 103.01}, "standard_deviation_of_their_initial_state_shifts_in_PBEsol_eV": 0.24, "slope_of_the_layer's_initial_state_shifts_along_z_in_PBEsol_eV_per_nm": -0.26, "part of the line that is screening by the other layers, in the continuum model, eV": -0.2}, {"line": "O 1s", "layer": "amorphous Si₄O₅N₂", "inner_atoms": 17, "of_which_a_hole_counts_in_the_mean": 3, "shift_eV": "the zero", "O 1s binding energy from the valence edge of Si, eV": {"HSE06": 532.01, "r²SCAN": 532.35, "PBEsol": 532.5}, "standard_deviation_of_their_initial_state_shifts_in_PBEsol_eV": 0.14, "slope_of_the_layer's_initial_state_shifts_along_z_in_PBEsol_eV_per_nm": -0.26, "part of the line that is screening by the other layers, in the continuum model, eV": -0.19}], "the_same_atoms_in_the_clean_stack": [{"atom": "Si178", "place": "1.0 Å into the amorphous Si₄O₅N₂ from interface 1", "bonds_angstrom": {"O231": 1.619, "N136": 1.691, "N128": 1.692, "N131": 1.712}, "iao_charge": 1.58, "Si 2p shift, eV": {"HSE06": 2.31, "r²SCAN": 2.43, "PBEsol": 2.13}, "parts_of_PBEsol's_shift_eV": {"initial_state": 0.74, "final_state": 1.39}}, {"atom": "O187", "place": "0.5 Å into the amorphous Si₄O₅N₂ from interface 1", "bonds_angstrom": {"Si165": 1.616, "Si117": 1.622}, "bond_angles_degrees": [176], "iao_charge": -0.9, "O 1s shift, eV": {"HSE06": -0.59, "r²SCAN": -0.6, "PBEsol": -0.61}, "parts_of_PBEsol's_shift_eV": {"initial_state": 0.04, "final_state": -0.65}}, {"atom": "Si165", "place": "1.4 Å into the amorphous Si₄O₅N₂ from interface 1", "bonds_angstrom": {"O187": 1.616, "O203": 1.664, "N131": 1.691, "N126": 1.715}, "iao_charge": 1.67, "Si 2p shift, eV": {"HSE06": 3.01, "r²SCAN": 3.12, "PBEsol": 2.77}, "parts_of_PBEsol's_shift_eV": {"initial_state": 1.19, "final_state": 1.58}}], "with_the_defect": [{"charge": "+1", "net_spin_moment_mu_B": 0, "Fermi levels at which our DFT code's HSE06 has it lowest of the charges that stayed at the defect, in eV over the valence edge of Si where that layer comes nearest, in a gap of 1.13 eV": [0.0, 1.03], "place": "0.4 Å into the amorphous Si₄O₅N₂ from interface 1", "new_bonds_angstrom": {"Si116–O187": 1.85, "Si117–Si165": 2.58, "Si178–O187": 1.75}, "broken_bonds_angstrom": {"Si117–O187": 3.49}, "atoms_with_a_hole": [{"atom": "Si178", "which": "1.6 Å from the defect's centre", "place": "1.0 Å into the amorphous Si₄O₅N₂ from interface 1", "bonds_angstrom": {"O231": 1.597, "N128": 1.665, "N136": 1.674, "O187": 1.747}, "iao_charge": 1.64, "Si 2p shift, eV": {"HSE06": 3.77, "r²SCAN": 3.84, "PBEsol": 3.43}, "parts_of_PBEsol's_shift_eV": {"initial_state": 2.01, "final_state": 1.42}, "change_eV": {"HSE06": 1.46, "r²SCAN": 1.42, "PBEsol": 1.3}, "parts_of_PBEsol's_change_eV": {"initial_state": 1.27, "final_state": 0.03}, "size_check_eV": 0.03}, {"atom": "O187", "which": "0.1 Å from the defect's centre", "place": "0.3 Å into the amorphous Si₄O₅N₂ from interface 1", "bonds_angstrom": {"Si178": 1.747, "Si165": 1.752, "Si116": 1.854}, "bond_angles_degrees": [89, 125, 141], "iao_charge": -0.83, "O 1s shift, eV": {"HSE06": 1.34, "r²SCAN": 1.27, "PBEsol": 1.16}, "parts_of_PBEsol's_shift_eV": {"initial_state": 2.21, "final_state": -1.05}, "change_eV": {"HSE06": 1.93, "r²SCAN": 1.87, "PBEsol": 1.77}, "parts_of_PBEsol's_change_eV": {"initial_state": 2.17, "final_state": -0.4}, "size_check_eV": 0.02}, {"atom": "Si165", "which": "1.8 Å from the defect's centre", "place": "1.3 Å into the amorphous Si₄O₅N₂ from interface 1", "bonds_angstrom": {"O203": 1.661, "N126": 1.717, "O187": 1.752, "Si117": 2.577}, "iao_charge": 1.28, "Si 2p shift, eV": {"HSE06": 3.62, "r²SCAN": 3.61, "PBEsol": 3.22}, "parts_of_PBEsol's_shift_eV": {"initial_state": 2.42, "final_state": 0.8}, "change_eV": {"HSE06": 0.61, "r²SCAN": 0.49, "PBEsol": 0.45}, "parts_of_PBEsol's_change_eV": {"initial_state": 1.23, "final_state": -0.78}, "size_check_eV": 0.01}], "near_atoms_angstrom": {"O187": [-0.04, 0.1, -0.09], "Si178": [-0.05, -1.53, 0.52], "Si165": [-0.36, 1.54, 0.86], "Si116": [-0.29, -0.58, -1.8], "N136": [-0.46, -2.13, -0.99], "N128": [-1.23, -1.53, 1.7], "O231": [1.41, -1.96, 1.01], "O203": [0.65, 1.43, 2.17], "N126": [-1.93, 1.18, 1.46], "Si149": [-2.59, -0.44, 1.43], "O224": [3.18, 0.21, -0.16], "Si101": [1.71, -0.27, -2.89], "O197": [-3.44, -0.62, 0.06], "Si117": [-0.1, 3.53, -0.76], "Si107": [-2.28, -0.1, -2.88], "Si176": [2.26, -1.85, 2.41], "Si110": [3.5, -0.76, -1.46]}, "PBEsol's initial-state changes of the near atoms' lines, with no hole, eV": {"O187 1s": 2.17, "Si178 2p": 1.27, "Si165 2p": 1.23, "Si116 2p": 1.08, "N136 1s": 0.82, "N128 1s": 0.69, "O231 1s": 0.75, "O203 1s": 0.74, "N126 1s": 0.77, "Si149 2p": 0.57, "O224 1s": 0.42, "Si101 2p": 0.46, "O197 1s": 0.44, "Si117 2p": 0.29, "Si107 2p": 0.4, "Si176 2p": 0.49, "Si110 2p": 0.36}}, {"charge": "0", "net_spin_moment_mu_B": 1, "hirshfeld_spins_in_dft's_HSE06": {"Si116": 0.42}, "Fermi levels at which our DFT code's HSE06 has it lowest of the charges that stayed at the defect, in eV over the valence edge of Si where that layer comes nearest, in a gap of 1.13 eV": [1.03, 1.13], "place": "0.4 Å into the amorphous Si₄O₅N₂ from interface 1", "new_bonds_angstrom": {"Si165–Si178": 2.42}, "atoms_with_a_hole": [{"atom": "Si178", "which": "1.4 Å from the defect's centre", "place": "1.0 Å into the amorphous Si₄O₅N₂ from interface 1", "bonds_angstrom": {"O231": 1.634, "N136": 1.707, "N128": 1.721, "Si165": 2.425}, "iao_charge": 1.2, "Si 2p shift, eV": {"HSE06": 2.07, "r²SCAN": 2.13, "PBEsol": 1.88}, "parts_of_PBEsol's_shift_eV": {"initial_state": 0.92, "final_state": 0.96}, "change_eV": {"HSE06": -0.25, "r²SCAN": -0.3, "PBEsol": -0.25}, "parts_of_PBEsol's_change_eV": {"initial_state": 0.18, "final_state": -0.43}, "size_check_eV": -0.01}, {"atom": "O187", "which": "2.2 Å from the defect's centre", "place": "0.4 Å into the amorphous Si₄O₅N₂ from interface 1", "bonds_angstrom": {"Si165": 1.642, "Si117": 1.642}, "bond_angles_degrees": [166], "iao_charge": -0.89, "O 1s shift, eV": {"HSE06": -0.66, "r²SCAN": -0.66, "PBEsol": -0.67}, "parts_of_PBEsol's_shift_eV": {"initial_state": 0.24, "final_state": -0.91}, "change_eV": {"HSE06": -0.06, "r²SCAN": -0.06, "PBEsol": -0.06}, "parts_of_PBEsol's_change_eV": {"initial_state": 0.2, "final_state": -0.26}, "size_check_eV": -0.01}, {"atom": "Si165", "which": "1.5 Å from the defect's centre", "place": "1.5 Å into the amorphous Si₄O₅N₂ from interface 1", "bonds_angstrom": {"O187": 1.642, "O203": 1.672, "N126": 1.732, "Si178": 2.425}, "iao_charge": 1.27, "Si 2p shift, eV": {"HSE06": 2.53, "r²SCAN": 2.59, "PBEsol": 2.3}, "parts_of_PBEsol's_shift_eV": {"initial_state": 1.34, "final_state": 0.96}, "change_eV": {"HSE06": -0.48, "r²SCAN": -0.53, "PBEsol": -0.46}, "parts_of_PBEsol's_change_eV": {"initial_state": 0.15, "final_state": -0.61}, "size_check_eV": -0.01}], "near_atoms_angstrom": {"Si178": [-0.01, -1.32, 0.57], "Si165": [-0.23, 1.05, 1.07], "Si116": [-0.38, -0.53, -1.86], "O187": [0.0, 2.25, -0.02], "N136": [-0.46, -2.01, -0.92], "O231": [1.41, -1.98, 1.01], "N126": [-1.89, 1.0, 1.56], "N128": [-1.27, -1.68, 1.69], "O203": [0.7, 1.31, 2.44], "Si149": [-2.63, -0.58, 1.46], "O224": [3.15, 0.2, -0.14], "Si101": [1.66, -0.23, -2.87], "O197": [-3.49, -0.63, 0.08], "Si117": [-0.02, 3.64, -0.89], "Si107": [-2.35, -0.12, -2.94], "Si176": [2.25, -1.89, 2.4], "Si110": [3.46, -0.75, -1.46]}, "PBEsol's initial-state changes of the near atoms' lines, with no hole, eV": {"Si178 2p": 0.18, "Si165 2p": 0.15, "Si116 2p": -0.36, "O187 1s": 0.2, "N136 1s": 0.29, "O231 1s": 0.02, "N126 1s": 0.18, "N128 1s": -0.02, "O203 1s": 0.05, "Si149 2p": 0.03, "O224 1s": 0.12, "Si101 2p": 0.18, "O197 1s": 0.06, "Si117 2p": 0.09, "Si107 2p": 0.0, "Si176 2p": 0.0, "Si110 2p": 0.08}}], "agreement_of_the_functionals_on_the_changes": {"margin": 0.1, "all methods": {"on_each_atom's_sign": {"agree": 5, "disagree": 0, "too_close_to_tell": 1}, "on_each_pair's_order": {"agree": 15, "disagree": 0}}, "r²SCAN against HSE06": {"on_each_atom's_sign": {"agree": 5, "disagree": 0, "too_close_to_tell": 1}, "on_each_pair's_order": {"agree": 15, "disagree": 0}, "mean_difference": -0.0533, "mean_absolute_difference_as_percent_of_the_mean_size": 6.7, "mean_absolute_difference_in_changes_between_atoms_as_percent_of_their_mean_size": 3.7}, "PBEsol against HSE06": {"on_each_atom's_sign": {"agree": 5, "disagree": 0, "too_close_to_tell": 1}, "on_each_pair's_order": {"agree": 15, "disagree": 0}, "mean_difference": -0.0767, "mean_absolute_difference_as_percent_of_the_mean_size": 10.4, "mean_absolute_difference_in_changes_between_atoms_as_percent_of_their_mean_size": 8.6}}, "median minutes for one hole on 32 CPUs, with each functional starting from the last one's orbitals": {"PBEsol": 3.6, "r²SCAN": 4.3, "HSE06": 18.2}, "run_times": ["single points of the ground state in VASP, in PBEsol, then r²SCAN, then HSE06, 3 runs (235 to 236 atoms): 1,771 to 2,222 s each on 32 vCPUs (AMD EPYC).", "single points with a core hole in VASP, in PBEsol, then r²SCAN, then HSE06, 16 runs (235 to 236 atoms): 923 to 3,917 s each on 32 vCPUs (AMD EPYC, Intel Xeon)."]}